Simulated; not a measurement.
{"formula": "BiSeCl", "space_group": "Pnma", "property": "large polarons", "method": {"name": "r²SCAN+rVV10, by Fröhlich's model and Feynman's solution of it, from the band masses, the Born charges and the vibrations at Γ, with the response to a field in r²SCAN", "program": "dft", "known_error": "In our tests on six simple semiconductors and halides, the electrons' coupling lay within 20% of the value that follows from measurements in five (listed by Devreese, arXiv:cond-mat/0004497) and was half of it in CuCl (whose measured phonon we took from memory), and holes, edges of d or f bands and compounds of Pb, Bi or Po weren't tested."}, "notes": ["Spin–orbit coupling is left out. Where an edge is made of the levels of Bi or Se, other than s levels, it can change that carrier's mass severalfold, and the other values change with the mass.", "Masses are in electron masses, at the polar phonons' energy from each band edge, and α is the Fröhlich coupling. The model leaves out short-range forces, which can trap a carrier whatever its α.", "Here k is in the reciprocal vectors of the cell that is given.", "The remaining notes are on the crystal's structure and ground state.", "Without spin–orbit coupling, the gap in r²SCAN+rVV10 of a compound of Pb, Bi or Po can be far wider than the real one, as it is in PbTe and Bi₂Te₃.", "With spin–orbit coupling a gap in r²SCAN+rVV10 is usually too narrow, so it needn't be nearer the real one than the gap without."], "values": {"electron_frohlich_coupling": 1.69, "electron_polaron_binding_meV": 36, "electron_polaron_mass_m_e": 0.66, "hole_frohlich_coupling": null, "hole_polaron_binding_meV": null, "hole_polaron_mass_m_e": null, "mean_longitudinal_polar_phonon_meV": 21}, "structure": {"cell": {"a": 8.21, "b": 4.203, "c": 9.238}, "sites": [["Bi", "4c", 0.1891, 0.25, 0.0913], ["Se", "4c", 0.0291, 0.25, 0.83], ["Cl", "4c", 0.148, 0.25, 0.4324]], "relaxed_in": "r²SCAN+rVV10", "starting_structure": "a calculated one from the Materials Project"}, "ground_state": {"method": "r²SCAN+rVV10", "program": "dft", "energy_above_hull_meV_per_atom": 0, "magnetic_order": "none"}, "notes_on_the_results": {"notes": ["ε∞ is 8.02 and ε₀ is 34.0, and 1/ε∞ − 1/ε₀, as a mean over directions, is 0.0908. The longitudinal polar modes that screen most lie between 13 and 26 meV.", "Electrons, at a point near k = (0.4, 0, 0.3): the conductivity mass is 0.45, and α uses ⟨√m⟩² = 0.52. Summed over the polar modes, α is 1.69, and with a mean phonon of 21 meV the length √(ħ/2mω) is 18.6 Å. The polaron is bound by 36.3 meV, and its mass is 0.66. With the band's anisotropy, the coupling is taken to add to the polaron's mass as α = 1.97 would in a round band. By direction and band, the masses run from about 0.26 to 1.6 or more, so one mass stands for them only roughly.", "Holes, at a point near k = (0.35, 0, 0.41): the conductivity mass is 1.7, and α uses ⟨√m⟩² = 2.6, over 2 bands. Summed over the polar modes, α is 3.77, and with a mean phonon of 21 meV the length √(ħ/2mω) is 8.4 Å. The polaron is bound by 83.0 meV, and its mass is 6.9. With the band's anisotropy, the coupling is taken to add to the polaron's mass as α = 5.10 would in a round band. The bands' mixing, which is left out, would make the polaron heavier. By direction and band, the masses run from about 0.80 to 20 or more, so one mass stands for them only roughly. None of these numbers for the holes counts as a value, since in r²SCAN+rVV10 another valley at Γ, or a flat stretch of the band, lies within 0.05 eV of their edge, and the model leaves that out."]}, "run_times": {"this_property": ["r²SCAN+rVV10 finite-difference Γ-point phonons with their ground state (12 atoms, 60 k-points): 65 s on 16 vCPUs (AMD EPYC).", "r²SCAN DFPT permittivity and Born charges with their ground state (12 atoms, 60 k-points, further k-points of its own for the field's response): 29 s on 16 vCPUs (AMD EPYC).", "r²SCAN+rVV10 single point with band energies, 2 runs (12 atoms, 36 k-points, bands at 197 k-points): 14 to 16 s each on 16 vCPUs (AMD EPYC).", "r²SCAN+rVV10 single point with band energies, 5 runs (12 atoms, 36 k-points): from 9 s (bands at 1 k-point) to 11 s (bands at 10 k-points) on 4 vCPUs (AMD EPYC), summing to 49 s.", "Together these used 36 vCPU-minutes."]}}